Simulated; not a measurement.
{"formula": "MgRu2O6", "space_group": "P-31m", "property": "band gap", "method": {"name": "HSE06, without phonons or spin–orbit coupling", "program": "dft", "known_error": "In our one test on a magnet of a 4d or 5d metal HSE06's gap was about 2 eV wider than the measured one, and in 44 magnetic insulators of 3d metals it missed by 0.7 eV on average."}, "notes": ["Whether the gap is direct is judged in the zone of the magnetic cell, which is twice as large as the crystal's primitive cell and folds its bands.", "The remaining notes are on the crystal's structure and ground state.", "r²SCAN can choose the wrong magnetic order, or give one to a crystal that really has none."], "caution": "The crystal's structure or ground state is in some doubt; see the notes after the results.", "structure": {"cell": {"a": 5.033, "c": 4.483}, "sites": [["Mg", "1a", 0, 0, 0], ["Ru", "2d", "1/3", "2/3", 0.5], ["O", "6k", 0.3513, 0, 0.2651]], "relaxed_in": "r²SCAN", "starting_structure": "a guess, made by putting other elements into another crystal's structure, and relaxing or resizing it with learned potentials"}, "values": {"band_gap_eV": 1.98, "gap_type": "indirect, but nearly direct", "least_direct_gap_eV": 2.0}, "ground_state": {"method": "r²SCAN", "program": "dft", "energy_above_hull_meV_per_atom": 50, "band_gap_eV": 0.79, "magnetic_order": "antiferromagnetic"}, "notes_on_the_results": {"notes": ["The remaining notes are on the crystal's structure and ground state.", "The crystal lies 50 meV per atom above another structure of this formula, one from OQMD in space group P4_2/mnm.", "The ground state leaves out spin–orbit coupling, which is strong on Ru, and can change or remove the moments, and with them the order and any gap."]}, "run_times": {"this_property": ["HSE06 single point with band energies (18 atoms, 48 k-points, bands at 5 k-points, spin-polarised): 41 s on 16 vCPUs (AMD EPYC)."]}}